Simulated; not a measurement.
{"material": "amorphous Ta₀.₈Al₀.₂O₂.₃ on SiGe₃", "family": "amorphous insulators on silicon, germanium and other cubic channels", "design": {"channel": "SiGe3", "host": "Ta", "guest": "Al", "share": 0.2, "nitrogen": 0}, "what": "one cell of amorphous Ta₀.₈Al₀.₂O₂.₃", "formula": "Al6Ta24O69", "method": "Quenched from the melt with the learned potential PET-MAD, which also gave the vibrations, and relaxed with its cell in r²SCAN (our DFT code). The gap with vibrations is from one snapshot, so its difference from the gap at rest is noisy. A gap is at Γ. It passes over one filled level for every 20 anions, and up to as many empty ones that are spread over fewer than ten atoms. The optical permittivity is from r²SCAN in VASP.", "check_against_measurements": {"summary": "This method failed its check, against internal photoemission from one group on 12 channels and photoemission from seven groups on silicon. Between channels, a change in the insulator's conduction edge over the channel's valence edge was 0.68 eV off (root mean square), where 0.5 was allowed and predicting no change gives 0.70. A change of insulator was 0.69 eV off for electrons, against 0.64, and 0.87 for holes, against 0.92. Without silica, both were about twice as far off as predicting no change. Against internal photoemission, the conduction edges of insulators other than silica lay 0.5 eV too low on silicon, on average, and 0.5 eV too high on germanium. Barriers for holes were 0.7 eV too high on average, and Al₂O₃'s and HfO₂'s on silicon 0.9 to 2.3 eV too high. Nine of the alloy channels weren't compared, SiGe among them. The channel's gap, which the barrier for electrons subtracts, is unchecked, as are the density, the permittivity and the bonds.", "properties": {}}, "caveats": ["By our own rule, a cell is partly crystallised if its cations' strongest Bragg peak is over half a perfect crystal's. Glassy ones have 0.15 to 0.4 of it, and some lie between.", "The hybrid's gaps of these glasses can miss those of real films by about 2 eV either way. Silica's is 9.9 eV against a measured 8.9 (Afanas'ev and Stesmans, 2000)."], "quench_ps": 14.1, "partly_crystallised": false, "density_g_cm3": 6.517, "optical_permittivity_zz": 3.92, "gap_ev": {"r2scan": 3.909, "hse06": 4.992, "dielectric_dependent_pbe0": 5.809, "dielectric_dependent_pbe0_with_vibrations": 5.353}, "cations": {"Al": {"anions_around": 4.5, "median_bond_angstrom": 1.813}, "Ta": {"anions_around": 5.5, "median_bond_angstrom": 1.95}}, "largest_force_left_ev_angstrom": 0.035, "structure_from_learned_potential": {"lattice_angstrom": [[11.316, 0.0, 0.0], [0.0, 11.316, 0.0], [0.0, 0.0, 11.316]], "sites_fractional": [["O", 0.1936, 0.6296, 0.1773], ["Ta", 0.5167, 0.1138, 0.586], ["Ta", 0.7961, 0.5519, 0.1201], ["O", 0.8367, 0.1404, 0.0062], ["O", 0.8988, 0.8737, 0.6817], ["O", 0.1766, 0.2762, 0.7233], ["O", 0.7246, 0.5539, 0.9759], ["Al", 0.3941, 0.4256, 0.3047], ["O", 0.5247, 0.7283, 0.1415], ["O", 0.6636, 0.6275, 0.4061], ["Ta", 0.2316, 0.2432, 0.1258], ["O", 0.0274, 0.0928, 0.6959], ["O", 0.8476, 0.3677, 0.0905], ["O", 0.4453, 0.9203, 0.8498], ["O", 0.3296, 0.82, 0.2208], ["Ta", 0.0526, 0.8669, 0.6109], ["O", 0.8714, 0.1387, 0.2334], ["O", 0.8272, 0.4918, 0.5018], ["Ta", 0.964, 0.1776, 0.5707], ["O", 0.7473, 0.3124, 0.863], ["O", 0.7032, 0.8568, 0.8751], ["Ta", 0.6373, 0.8083, 0.2233], ["O", 0.4875, 0.5555, 0.8793], ["O", 0.5659, 0.1567, 0.7359], ["Ta", 0.737, 0.8937, 0.7138], ["O", 0.9839, 0.3396, 0.601], ["O", 0.5965, 0.131, 0.4386], ["O", 0.2994, 0.7107, 0.4516], ["Ta", 0.3251, 0.585, 0.8309], ["O", 0.5202, 0.8111, 0.3749], ["Ta", 0.7315, 0.9915, 0.9782], ["O", 0.0693, 0.5898, 0.3747], ["O", 0.5372, 0.3678, 0.7556], ["O", 0.4053, 0.2996, 0.2017], ["O", 0.4264, 0.2579, 0.5617], ["O", 0.0847, 0.1619, 0.453], ["O", 0.38, 0.1354, 0.0533], ["Ta", 0.5729, 0.7159, 0.5195], ["O", 0.6392, 0.9251, 0.1047], ["O", 0.2371, 0.1385, 0.259], ["O", 0.2937, 0.0808, 0.8322], ["Ta", 0.7357, 0.103, 0.347], ["Al", 0.8772, 0.2973, 0.2317], ["O", 0.2007, 0.3976, 0.174], ["O", 0.5007, 0.581, 0.5675], ["Ta", 0.1923, 0.589, 0.4838], ["Ta", 0.9761, 0.0589, 0.0977], ["O", 0.2132, 0.2539, 0.9601], ["Ta", 0.0812, 0.5127, 0.2259], ["O", 0.1797, 0.503, 0.8604], ["O", 0.3047, 0.7209, 0.7448], ["Ta", 0.0846, 0.4167, 0.7491], ["O", 0.634, 0.1654, 0.206], ["O", 0.0631, 0.2058, 0.1259], ["Ta", 0.145, 0.1569, 0.8386], ["O", 0.8675, 0.9307, 0.0536], ["O", 0.5184, 0.4154, 0.4014], ["O", 0.2775, 0.9548, 0.4113], ["O", 0.3862, 0.0209, 0.6117], ["O", 0.7, 0.4832, 0.2321], ["Ta", 0.3504, 0.6772, 0.1404], ["Ta", 0.6869, 0.4505, 0.4025], ["O", 0.0643, 0.0521, 0.9537], ["Ta", 0.1475, 0.0366, 0.3568], ["O", 0.9634, 0.5721, 0.1241], ["Al", 0.872, 0.2868, 0.9567], ["O", 0.7657, 0.0501, 0.8082], ["Ta", 0.4781, 0.41, 0.6053], ["Al", 0.4269, 0.0613, 0.9178], ["O", 0.8468, 0.0995, 0.4754], ["Al", 0.3582, 0.8296, 0.3705], ["Ta", 0.3565, 0.8859, 0.7152], ["Ta", 0.8162, 0.4202, 0.6488], ["O", 0.8031, 0.2415, 0.6523], ["O", 0.2819, 0.467, 0.4101], ["O", 0.6506, 0.3877, 0.567], ["O", 0.7158, 0.9433, 0.3207], ["Ta", 0.5252, 0.2219, 0.1016], ["O", 0.4605, 0.8134, 0.6089], ["O", 0.578, 0.1021, 0.9694], ["Ta", 0.6198, 0.4556, 0.8737], ["O", 0.1468, 0.5046, 0.6208], ["O", 0.6923, 0.7516, 0.6305], ["O", 0.1875, 0.9115, 0.6954], ["O", 0.7641, 0.7092, 0.1815], ["Al", 0.7128, 0.191, 0.7696], ["O", 0.4133, 0.5442, 0.2119], ["O", 0.3556, 0.4769, 0.6998], ["O", 0.3212, 0.6732, 0.9774], ["O", 0.711, 0.5146, 0.7445], ["O", 0.766, 0.3044, 0.3491], ["O", 0.6436, 0.9829, 0.6139], ["O", 0.5701, 0.3519, 0.0133], ["O", 0.0876, 0.7173, 0.5736], ["O", 0.0022, 0.2901, 0.8674], ["O", 0.0431, 0.9369, 0.4662], ["O", 0.9323, 0.4891, 0.7545], ["O", 0.9891, 0.3858, 0.2838], ["O", 0.0614, 0.9801, 0.2217]]}, "structure_after_r2scan": {"lattice_angstrom": [[10.992, 0.297, 0.409], [0.297, 11.249, -0.264], [0.409, -0.264, 11.587]], "sites_fractional": [["O", 0.1667, 0.643, 0.2193], ["Ta", 0.5194, 0.1252, 0.5926], ["Ta", 0.8023, 0.5389, 0.1276], ["O", 0.8505, 0.1294, 0.994], ["O", 0.8817, 0.8613, 0.6452], ["O", 0.1888, 0.2622, 0.7209], ["O", 0.747, 0.5408, 0.9783], ["Al", 0.3892, 0.4362, 0.2969], ["O", 0.4806, 0.7763, 0.1445], ["O", 0.6766, 0.6126, 0.4217], ["Ta", 0.2373, 0.2403, 0.1236], ["O", 0.0033, 0.0605, 0.6475], ["O", 0.8622, 0.3572, 0.0926], ["O", 0.5, 0.9317, 0.805], ["O", 0.2823, 0.8414, 0.2751], ["Ta", 0.0544, 0.8809, 0.6077], ["O", 0.8756, 0.1181, 0.2172], ["O", 0.8341, 0.4662, 0.4951], ["Ta", 0.9566, 0.1637, 0.5404], ["O", 0.7509, 0.3113, 0.8679], ["O", 0.7352, 0.8481, 0.8654], ["Ta", 0.6189, 0.8234, 0.2093], ["O", 0.4795, 0.5684, 0.9065], ["O", 0.5476, 0.1566, 0.7582], ["Ta", 0.7228, 0.8945, 0.7083], ["O", 0.9873, 0.3177, 0.5993], ["O", 0.5846, 0.1459, 0.4373], ["O", 0.2956, 0.695, 0.4443], ["Ta", 0.312, 0.6102, 0.865], ["O", 0.5209, 0.7959, 0.3716], ["Ta", 0.7508, 0.9848, 0.9665], ["O", 0.0388, 0.5917, 0.4165], ["O", 0.5415, 0.369, 0.778], ["O", 0.3975, 0.3044, 0.1976], ["O", 0.4237, 0.2784, 0.5893], ["O", 0.0793, 0.1302, 0.4194], ["O", 0.3941, 0.1515, 0.03], ["Ta", 0.5615, 0.706, 0.5149], ["O", 0.6461, 0.9295, 0.0877], ["O", 0.2515, 0.1214, 0.2359], ["O", 0.3141, 0.0629, 0.8315], ["Ta", 0.7239, 0.1086, 0.3327], ["Al", 0.9124, 0.2749, 0.2167], ["O", 0.1925, 0.3996, 0.1591], ["O", 0.4817, 0.5793, 0.569], ["Ta", 0.1761, 0.5953, 0.4993], ["Ta", 0.9907, 0.0374, 0.0911], ["O", 0.2226, 0.2625, 0.9579], ["Ta", 0.0843, 0.5021, 0.2702], ["O", 0.1602, 0.521, 0.856], ["O", 0.3226, 0.7519, 0.7902], ["Ta", 0.0924, 0.4149, 0.7462], ["O", 0.6308, 0.1697, 0.2006], ["O", 0.0614, 0.2037, 0.1291], ["Ta", 0.1626, 0.1655, 0.849], ["O", 0.8886, 0.9171, 0.04], ["O", 0.5151, 0.415, 0.3826], ["O", 0.3107, 0.9873, 0.4252], ["O", 0.3888, 0.0403, 0.6162], ["O", 0.6967, 0.4809, 0.2353], ["Ta", 0.3186, 0.6969, 0.1745], ["Ta", 0.6832, 0.4361, 0.3983], ["O", 0.0841, 0.0506, 0.9449], ["Ta", 0.182, 0.0049, 0.3316], ["O", 0.959, 0.5612, 0.1717], ["Al", 0.8733, 0.2777, 0.9551], ["O", 0.7634, 0.0471, 0.7987], ["Ta", 0.4813, 0.4198, 0.6414], ["Al", 0.4678, 0.0797, 0.8803], ["O", 0.834, 0.0981, 0.4527], ["Al", 0.3595, 0.8347, 0.4154], ["Ta", 0.3576, 0.9038, 0.7194], ["Ta", 0.8183, 0.4112, 0.6402], ["O", 0.785, 0.238, 0.6483], ["O", 0.2417, 0.4682, 0.373], ["O", 0.6448, 0.3901, 0.5632], ["O", 0.6945, 0.9488, 0.3041], ["Ta", 0.5328, 0.2292, 0.0931], ["O", 0.416, 0.8239, 0.5743], ["O", 0.6034, 0.1107, 0.9637], ["Ta", 0.6252, 0.4695, 0.8878], ["O", 0.1702, 0.4788, 0.6138], ["O", 0.6534, 0.7588, 0.6343], ["O", 0.185, 0.926, 0.699], ["O", 0.7369, 0.7033, 0.1721], ["Al", 0.7035, 0.1932, 0.7775], ["O", 0.4069, 0.5632, 0.2166], ["O", 0.3561, 0.5033, 0.7354], ["O", 0.2834, 0.6826, 0.0174], ["O", 0.7052, 0.5145, 0.7463], ["O", 0.7725, 0.2936, 0.3324], ["O", 0.6487, 0.9998, 0.6062], ["O", 0.5737, 0.3658, 0.0215], ["O", 0.1018, 0.7176, 0.6113], ["O", 0.0087, 0.2854, 0.8638], ["O", 0.0843, 0.9016, 0.4544], ["O", 0.9353, 0.4853, 0.7393], ["O", 0.9947, 0.3691, 0.3011], ["O", 0.0864, 0.9602, 0.1937]]}, "run_times": ["r²SCAN and HSE06 on the channel's crystal in our DFT code (8 atoms): 227 s on 16 vCPUs (AMD EPYC).", "melt, quench and vibrations of the glass with PET-MAD, 6 runs (99 atoms): 953 to 1,958 s each on 4 vCPUs (AMD EPYC, Intel Xeon).", "r²SCAN relaxation of the glass in our DFT code, 6 runs (99 atoms): 158 to 726 s each on 16 vCPUs (AMD EPYC, Intel Xeon).", "levels of the glass in our DFT code, once with HSE06 and twice with dielectric-dependent PBE0, 6 runs (99 atoms): 234 to 569 s each on 16 vCPUs (AMD EPYC, Intel Xeon).", "melt and quench of the insulator on the channel with PET-MAD, 10 runs (223 atoms): 582 to 955 s each on 16 vCPUs (Intel Xeon).", "r²SCAN relaxation of the stack in our DFT code, 10 runs (223 atoms): 179 to 916 s each on 16 vCPUs (AMD EPYC, Intel Xeon)."]}